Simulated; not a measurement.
{"formula": "Tl2CuCdBr6", "space_group": "I4/m", "property": "relaxed structure and formation energy", "method": {"name": "r²SCAN+rVV10", "program": "our DFT code"}, "notes": ["The values with spin–orbit coupling rest on a further run, with no atom moved and the spins started along c. All the others leave it out. In our tests on six compounds, our DFT code and VASP differed by 0.01 eV per atom on average in the coupling's effect on the formation energy.", "The hull is built from a list of measured and predicted phases of these elements, in the same method. Most of those were relaxed by a learned potential and then loosely by DFT, which in a few left the potential's cell as it was.", "In our tests the cohesive energies of 22 transition metals missed by 0.4 eV per atom on average, and a compound carries its elements' errors in proportion.", "Without spin–orbit coupling, which lowers free atoms of Tl, Pb, Bi and Po, the cohesive energy is too high.", "A label such as Br1 counts that element's sites, in the structure's order.", "The formation energy is relative to hcp Tl, fcc Cu, hcp Cd and solid Br₂.", "Our list of phases has no other structure of this formula, so none was compared.", "r²SCAN binds monovalent Cu in halides too weakly against divalent Cu and the metal, by 0.3 to 0.5 eV for each Cu atom in our tests against measurement. So it makes the real CuCl, CuBr and CuI unstable, and halides with less Cu too stable.", "Its gap is called direct or indirect in the zone of the magnetic cell, which is twice as large as the crystal's primitive cell and folds its bands.", "Without a U, the gap in r²SCAN+rVV10 of a compound with moments on an open d shell can be several times too narrow.", "r²SCAN+rVV10 can choose the wrong magnetic order, or give one to a crystal that really has none."], "values": {"formation_energy_eV_per_atom": -0.788, "energy_above_hull_meV_per_atom": 47, "cohesive_energy_eV_per_atom": 2.69, "band_gap_eV": 0.64, "gap_is_direct": false, "least_direct_gap_eV": 0.74, "density_g_per_cm3": 6.1, "volume_Å3_per_atom": 28.95, "magnetic_order": "antiferromagnetic", "kind_of_order_is_decided_in_this_method": true, "net_moment_μB_per_formula_unit": 0.0, "formation_energy_with_spin_orbit_eV_per_atom": -0.748, "band_gap_with_spin_orbit_eV": 0.62, "dimensions_of_bonding": 3, "is_polar": false, "nearest_neighbours_Å": {"Cu–Br": 2.43, "Cd–Br": 2.67, "Tl–Br": 3.4}, "neighbours": {"Tl": "8 Br (4 at 3.40 and 4 at 3.57 Å) [4 more Br at 4.27 Å]", "Cu": "6 Br (4 at 2.43 and 2 at 3.01 Å) [CuBr₆ octahedron, uneven bonds]", "Cd": "6 Br (2 at 2.67 and 4 at 2.79 Å) [CdBr₆ octahedron]", "Br1": "1 Cd at 2.67 Å, 1 Cu at 3.01 Å (Cd–Br–Cu 180°) and 4 Tl at 3.57 Å", "Br2": "1 Cu at 2.43 Å, 1 Cd at 2.79 Å (Cu–Br–Cd 150°) and 2 Tl at 3.40 Å"}, "lowest_mixture_of_other_formulas": [{"formula": "Tl4CdBr6", "space_group": "P4/mnc", "share_of_atoms": 0.367, "formation_energy_eV_per_atom": -0.993, "structure_is_by_analogy": true}, {"formula": "TlCdBr3", "space_group": "Pnma", "share_of_atoms": 0.333, "formation_energy_eV_per_atom": -1.033, "structure_is_from": "the Materials Project"}, {"formula": "CuBr2", "space_group": "C2/m", "share_of_atoms": 0.3, "formation_energy_eV_per_atom": -0.422, "structure_is_from": "the Materials Project"}], "energy_above_that_mixture_meV_per_atom": 47}, "structure": {"cell": {"a": 7.134, "c": 11.377}, "sites": [["Tl", "4d", 0, 0.5, 0.25], ["Cu", "2a", 0, 0, 0], ["Cd", "2b", 0, 0, 0.5], ["Br", "4e", 0, 0, 0.2649], ["Br", "8h", 0.1657, 0.297, 0]], "relaxed_in": "r²SCAN+rVV10", "before_relaxation": {"source": "a calculated one from the Alexandria database", "space_group": "P-1", "cell": {"a": 7.271, "b": 7.55, "c": 7.666, "alpha": 116.84, "beta": 115.28, "gamma": 90.72}, "sites": [["Tl", "2i", 0.2651, 0.7849, 0.5533], ["Cu", "1a", 0, 0, 0], ["Cd", "1e", 0.5, 0.5, 0], ["Br", "2i", 0.1341, 0.2108, 0.8918], ["Br", "2i", 0.2966, 0.8426, 0.0337], ["Br", "2i", 0.3183, 0.3435, 0.5658]]}}, "notes_on_the_results": {"notes": ["DFT reaches this structure both by itself and after a learned potential has taken the relaxation's first steps. No distortion of lower symmetry was looked for, except any that an order of spins or orbitals brings, so the crystal may be unstable against one.", "The crystal's relaxation began in space group P-1 with 10 atoms in the primitive cell, and ended within 0.03 Å of the higher symmetry of space group I4/m.", "Through its 8 Br, Tl shares edges with 6 Tl, 4 Cu and 4 Cd, and corners with 4 Tl. Through its 6 Br, Cu shares edges with 8 Tl, and corners with 6 Cd. Through its 6 Br, Cd shares edges with 8 Tl, and corners with 6 Cu."], "on_the_method": {"known_error": "On compounds with a large volume per atom in our tests, it missed measured formation enthalpies by 0.06 eV per atom and volumes by 1.7% on average. Its competing phases and elements may have used any of our builds. Put on one zero, their energies agreed within 0.13 meV per atom in nine of ten, but about one magnetic run in fifty ended in another state."}}, "run_times": {"relaxation_and_ground_state": ["The learned potential PET-MAD, first guess at the structure, which DFT may not use (10 atoms): 15 s on 4 vCPUs (AMD EPYC).", "Our DFT code, r²SCAN+rVV10 single point, 14 runs (spin-polarised): from 4 s (10 atoms, 36 k-points) to 34 s (10 atoms, 192 k-points) on 16 vCPUs, summing to 3.6 min.", "Our DFT code, r²SCAN+rVV10 single point (10 atoms, 4×4×4 k-mesh, light settings): 22 s on 4 vCPUs (Intel Xeon).", "Our DFT code, r²SCAN+rVV10 relaxation, 8 runs (spin-polarised): from 10 s (10 atoms, 36 k-points, 2 steps) to 77 s (20 atoms, 32 k-points, 7 steps) on 16 vCPUs, summing to 3.8 min.", "Our DFT code, r²SCAN+rVV10 single point with band energies, 4 runs (20 atoms, spin-polarised): from 28 s (24 k-points, bands at 15 k-points) to 1.8 min (90 k-points, bands at 146 k-points) on 16 vCPUs, summing to 3.6 min.", "Our DFT code, r²SCAN+rVV10+SOC single point with band energies (20 atoms, 24 k-points, bands at 15 k-points): 99 s on 16 vCPUs (Intel Xeon).", "Together these used 3.4 vCPU-hours."]}}